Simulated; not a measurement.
{"material": "amorphous SiO₂/largely crystalline HfO₂ with an oxide layer of 50% Be and 50% Ge", "family": "dipole layers between amorphous silica and largely crystalline hafnia", "design": {"dopant": "Be", "codopant": "Ge", "share": 50}, "added_cations_1e14_per_cm2": {"Be": 3.63, "Ge": 3.63}, "method": "Learned potentials made this structure. NEP89 quenched the two films, and PET-MAD relaxed them, and then, with every mass set to 25 u, melted the middle of the stack at 5000 K, held it at 3200 K for 4.5 ps, cooled it to 1400 K in 9 ps and then to 100 K, and relaxed it. r²SCAN at 500 eV (PAW, Γ point, dipole correction) then relaxed it for up to 12 steps, towards 0.12 eV/Å. Atoms tagged 0 stayed where the potentials put them, and those tagged 2 moved as one body. The undoped stacks' and crystalline oxides' values were calculated beforehand in the DFT code, with the same PAW files. A threshold shift is the vacuum step of a blank, which is the same stack with a layer of HfO₂, less this stack's.", "check_against_measurements": "This method missed its check: for six elements, differences between mean shifts were 0.32 V off, where 0.25 was allowed and predicting no change gives 0.44. That supports a large change's direction, and not its size. The other quantities are unchecked. No measured shift was compared for Be. No measured shift was compared for Ge.", "limits": "There is no silicon channel, gate metal or fixed charge, and the layer was put at the interface by hand. The potentials have no explicit long-range electrostatics. PET-MAD's energies favour large dipoles more than r²SCAN's do, so it probably exaggerates differences between layers. The slab's free faces can set its gap. The melt's height is fixed by an assumed volume for each oxide, which the added thickness mostly repeats.", "note": "This is one small glass. Its step scatters from glass to glass by 0.6 to 1.2 V, depending on the layer, so only the mean of many is a prediction. A state's shares are as the DFT code divides it among the atoms, and another division would give other shares.", "zero_of_the_shifts": "The blank only adds HfO₂ to HfO₂, which should shift nothing, yet its vacuum step lies 0.26 ± 0.05 V from that of the stack with no layer, for an unknown cause. So the zero of these shifts is unsure by about that much, and those from the blank were mostly more negative than the measured ones.", "threshold_shift_of_all_cells_V": {"mean": 0.158, "standard_error": 0.072, "cells": 126, "mean_from_the_stack_with_no_layer": 0.423}, "r2SCAN": {"vacuum_step_hafnia_less_silica_eV": -0.103, "slab_gap_eV": 3.831, "highest_filled_state_shares": {"Si": 0.0, "O": 0.95, "Hf": 0.05, "Ge": 0.0, "Be": 0.0}, "lowest_empty_state_shares": {"Si": 0.05, "O": 0.59, "Hf": 0.1, "Ge": 0.23, "Be": 0.03}, "threshold_shift_V": -1.75, "largest_force_left_eV_per_angstrom": 0.471, "dopants": {"Be": {"effective_coordination_number": 2.98, "oxygen_bond_angstrom": 1.563, "share_of_its_oxygens_on_Si": 0.0, "share_of_its_oxygens_on_Hf": 0.73}, "Ge": {"effective_coordination_number": 3.93, "oxygen_bond_angstrom": 1.755, "share_of_its_oxygens_on_Si": 0.0, "share_of_its_oxygens_on_Hf": 0.64}}, "Si_O_Si_bridges": 48, "oxygens_on_one_Si": 0, "O_O_bonds": 0}, "structure_from_the_learned_potentials": {"cell_angstrom": [10.5, 10.5, 28.0], "elements": "Si Si Si O O O O O Si O O O O O O O O O Si O Si O O O Si O O O O O Si O Si O O Si Si O Si Si Si O O O Si O O O Si O O Si O Si Si O O O O O O O O Si O O O Si Si O Si Si Hf O O Hf Hf O Hf O O O O O O Hf O Hf O Hf Hf O O Hf Hf O O O O Hf O O Hf O O O O Hf Hf Hf O Hf O O O O O Hf O O O O O Hf O Hf Hf O Hf O O O Hf O Hf O O O O O Hf O O O Ge O O Be O O Ge O Be O O Be Ge O Ge O O Be O O", "tags": "10100011001001011011010010101011010110001111011001101101000110010101100012212221222112122222121212221112112111221111212111212122111122222121112111111111111111111111", "positions_angstrom": [[5.014, 8.087, 11.118], [5.356, 6.507, 5.678], [5.501, 1.646, 9.023], [4.18, 5.397, 5.517], [1.628, 4.806, 5.446], [1.114, 8.47, 7.612], [4.574, 2.411, 10.139], [4.795, 3.929, 12.253], [8.049, 5.33, 5.89], [6.78, 2.412, 8.343], [6.824, 4.261, 14.616], [6.089, 2.103, 5.826], [2.906, 4.525, 7.742], [2.963, 2.064, 12.474], [0.042, 10.028, 5.814], [8.782, 3.117, 11.364], [5.048, 6.65, 11.899], [6.75, 5.894, 5.085], [2.958, 5.59, 8.942], [5.951, 9.206, 11.844], [1.043, 8.726, 6.02], [5.539, 7.947, 9.591], [2.514, 9.02, 5.461], [9.442, 9.755, 8.146], [0.445, 1.8, 9.294], [4.476, 9.098, 7.365], [3.446, 8.493, 10.95], [7.927, 3.803, 6.399], [1.944, 10.11, 12.177], [8.487, 1.21, 6.595], [9.707, 4.175, 10.533], [1.747, 1.39, 10.213], [0.017, 8.71, 8.77], [10.491, 5.095, 11.623], [3.513, 2.834, 5.805], [1.67, 1.15, 11.827], [9.204, 1.546, 11.47], [0.571, 7.324, 5.36], [4.574, 1.642, 6.178], [4.758, 7.742, 8.198], [4.485, 2.42, 11.754], [9.667, 1.072, 10.0], [6.156, 0.427, 9.891], [5.483, 1.287, 12.306], [0.358, 5.767, 5.799], [0.281, 3.376, 9.596], [0.913, 9.204, 10.018], [5.62, 6.753, 7.261], [9.351, 6.058, 8.325], [1.616, 5.847, 9.813], [8.852, 5.028, 9.471], [4.083, 9.208, 5.784], [4.11, 5.133, 9.995], [1.341, 5.952, 11.414], [9.804, 0.37, 7.018], [9.682, 7.398, 9.163], [4.896, 7.964, 5.059], [0.142, 5.61, 7.42], [4.504, 1.344, 7.782], [7.968, 0.6, 11.901], [0.699, 9.46, 17.035], [0.369, 1.413, 7.722], [4.37, 0.25, 5.36], [4.194, 5.299, 11.608], [9.456, 5.36, 5.064], [1.195, 7.49, 11.915], [3.315, 7.041, 8.365], [1.886, 8.796, 11.245], [6.426, 0.224, 11.491], [8.207, 6.273, 7.211], [3.06, 4.377, 6.118], [7.349, 2.369, 6.807], [8.163, 5.127, 18.587], [9.866, 5.15, 22.884], [6.369, 7.956, 22.94], [8.183, 10.136, 18.805], [1.119, 9.108, 22.509], [9.868, 10.4, 22.886], [8.117, 3.857, 22.514], [1.452, 2.963, 14.455], [1.118, 7.638, 21.118], [1.116, 5.113, 20.927], [2.866, 5.15, 22.88], [1.143, 0.324, 14.597], [9.796, 6.409, 19.292], [2.868, 1.274, 21.41], [3.921, 6.714, 17.25], [8.12, 9.107, 22.513], [6.365, 2.707, 22.941], [6.367, 1.271, 21.415], [1.117, 3.858, 22.508], [8.115, 2.386, 21.127], [8.418, 9.929, 14.494], [2.868, 6.524, 21.41], [6.011, 3.181, 16.0], [4.626, 10.363, 20.928], [6.434, 0.635, 19.273], [2.869, 7.96, 22.936], [4.623, 5.114, 20.929], [4.618, 3.857, 22.511], [2.75, 3.978, 18.744], [2.856, 6.387, 19.393], [1.192, 10.389, 18.787], [8.118, 7.637, 21.124], [1.329, 6.824, 17.573], [9.988, 9.102, 19.137], [8.117, 5.11, 20.93], [10.004, 7.784, 17.592], [6.236, 7.601, 16.505], [3.123, 2.386, 17.486], [4.62, 7.638, 21.122], [9.865, 1.271, 21.413], [6.683, 1.492, 15.31], [9.864, 3.882, 18.956], [3.933, 2.859, 15.412], [6.366, 5.985, 19.32], [8.117, 10.361, 20.931], [8.225, 5.45, 15.303], [6.367, 5.148, 22.887], [5.54, 8.775, 17.921], [4.392, 0.937, 17.223], [9.816, 1.129, 19.229], [1.116, 10.363, 20.926], [9.831, 2.431, 17.561], [9.871, 7.959, 22.936], [4.588, 10.242, 18.762], [4.621, 9.108, 22.511], [1.115, 2.386, 21.119], [1.058, 5.142, 18.751], [8.559, 0.745, 17.164], [4.994, 3.613, 17.748], [7.967, 3.511, 17.197], [6.369, 6.521, 21.414], [4.618, 2.388, 21.121], [9.867, 6.522, 21.412], [6.368, 10.398, 22.889], [2.869, 10.4, 22.879], [6.68, 5.726, 16.882], [2.866, 2.71, 22.934], [4.949, 7.3, 14.966], [4.519, 5.27, 18.754], [2.89, 1.12, 19.291], [9.868, 2.709, 22.938], [1.227, 1.531, 17.418], [3.357, 6.936, 15.538], [8.053, 8.533, 17.452], [9.609, 2.032, 15.294], [0.464, 1.685, 14.627], [0.824, 4.034, 16.879], [7.713, 7.349, 14.945], [8.266, 0.844, 15.411], [9.194, 5.952, 17.019], [2.952, 2.672, 14.294], [10.189, 8.105, 15.247], [2.782, 9.038, 18.66], [8.755, 8.495, 14.814], [1.01, 4.552, 15.21], [2.513, 8.4, 15.079], [1.03, 9.277, 15.322], [10.031, 5.054, 14.506], [2.466, 5.516, 14.998], [2.687, 7.493, 18.245], [0.137, 1.534, 12.355], [2.658, 5.363, 12.161]]}, "structure_after_r2SCAN": {"cell_angstrom": [10.5, 10.5, 28.0], "elements": "Si Si Si O O O O O Si O O O O O O O O O Si O Si O O O Si O O O O O Si O Si O O Si Si O Si Si Si O O O Si O O O Si O O Si O Si Si O O O O O O O O Si O O O Si Si O Si Si Hf O O Hf Hf O Hf O O O O O O Hf O Hf O Hf Hf O O Hf Hf O O O O Hf O O Hf O O O O Hf Hf Hf O Hf O O O O O Hf O O O O O Hf O Hf Hf O Hf O O O Hf O Hf O O O O O Hf O O O Ge O O Be O O Ge O Be O O Be Ge O Ge O O Be O O", "tags": "10100011001001011011010010101011010110001111011001101101000110010101100012212221222112122222121212221112112111221111212111212122111122222121112111111111111111111111", "positions_angstrom": [[4.945, 8.068, 11.128], [5.356, 6.507, 5.678], [5.48, 1.66, 9.037], [4.18, 5.397, 5.517], [1.628, 4.806, 5.446], [1.114, 8.47, 7.612], [4.526, 2.42, 10.139], [4.737, 3.909, 12.26], [8.049, 5.33, 5.89], [6.78, 2.412, 8.343], [6.265, 2.795, 14.631], [6.089, 2.103, 5.826], [2.906, 4.525, 7.742], [2.835, 2.01, 12.43], [0.042, 10.028, 5.814], [8.698, 3.125, 11.337], [5.03, 6.648, 11.917], [6.75, 5.894, 5.085], [2.947, 5.591, 8.964], [5.864, 9.196, 11.845], [1.043, 8.726, 6.02], [5.5, 7.948, 9.604], [2.514, 9.02, 5.461], [9.442, 9.755, 8.146], [0.356, 1.817, 9.28], [4.476, 9.098, 7.365], [3.369, 8.441, 10.958], [7.927, 3.803, 6.399], [1.927, 10.126, 12.178], [8.487, 1.21, 6.595], [9.658, 4.177, 10.546], [1.665, 1.353, 10.146], [0.017, 8.71, 8.77], [10.46, 5.076, 11.637], [3.513, 2.834, 5.805], [1.554, 1.114, 11.748], [9.08, 1.538, 11.4], [0.571, 7.324, 5.36], [4.574, 1.642, 6.178], [4.758, 7.742, 8.198], [4.395, 2.42, 11.77], [9.495, 1.147, 9.88], [6.101, 0.428, 9.897], [5.338, 1.237, 12.296], [0.358, 5.767, 5.799], [0.238, 3.392, 9.605], [0.878, 9.206, 10.037], [5.62, 6.753, 7.261], [9.351, 6.058, 8.325], [1.592, 5.85, 9.82], [8.832, 5.042, 9.468], [4.083, 9.208, 5.784], [4.068, 5.147, 10.043], [1.304, 5.949, 11.426], [9.804, 0.37, 7.018], [9.68, 7.4, 9.149], [4.896, 7.964, 5.059], [0.142, 5.61, 7.42], [4.504, 1.344, 7.782], [7.862, 0.593, 11.884], [0.246, 8.073, 16.87], [0.369, 1.413, 7.722], [4.37, 0.25, 5.36], [4.155, 5.305, 11.671], [9.456, 5.36, 5.064], [1.103, 7.48, 11.913], [3.315, 7.041, 8.365], [1.824, 8.786, 11.29], [6.319, 0.209, 11.507], [8.207, 6.273, 7.211], [3.06, 4.377, 6.118], [7.349, 2.369, 6.807], [7.777, 3.758, 18.487], [9.467, 3.728, 22.773], [5.971, 6.535, 22.828], [7.802, 8.712, 18.688], [0.721, 7.686, 22.397], [9.469, 8.978, 22.774], [7.718, 2.435, 22.402], [1.177, 1.492, 14.493], [0.719, 6.216, 21.007], [0.718, 3.692, 20.815], [2.468, 3.728, 22.768], [0.678, -1.208, 14.367], [9.394, 5.011, 19.164], [2.469, -0.148, 21.298], [3.512, 5.301, 17.097], [7.721, 7.685, 22.402], [5.966, 1.285, 22.829], [5.968, -0.151, 21.304], [0.718, 2.436, 22.396], [7.717, 0.964, 21.015], [8.107, 8.422, 14.395], [2.47, 5.102, 21.298], [5.594, 1.554, 15.99], [4.227, 8.941, 20.816], [6.046, -0.812, 19.163], [2.47, 6.538, 22.824], [4.224, 3.692, 20.817], [4.219, 2.436, 22.399], [2.368, 2.611, 18.619], [2.469, 5.002, 19.275], [0.796, 8.948, 18.644], [7.72, 6.215, 21.012], [0.934, 5.418, 17.46], [9.606, 7.686, 19.004], [7.718, 3.689, 20.818], [9.592, 6.361, 17.45], [5.818, 6.206, 16.29], [2.701, 1.021, 17.435], [4.222, 6.216, 21.01], [9.467, -0.15, 21.301], [6.387, 0.023, 15.017], [9.452, 2.488, 18.84], [3.608, 1.61, 15.391], [5.978, 4.646, 19.233], [7.718, 8.94, 20.819], [7.747, 3.919, 15.261], [5.968, 3.726, 22.776], [5.095, 7.496, 17.592], [4.151, -0.298, 17.125], [9.42, -0.291, 19.097], [0.717, 8.941, 20.814], [9.415, 1.015, 17.468], [9.472, 6.538, 22.825], [4.22, 8.874, 18.604], [4.223, 7.686, 22.399], [0.717, 0.965, 21.007], [0.664, 3.761, 18.658], [8.074, -0.637, 17.057], [4.7, 2.234, 17.744], [7.612, 2.149, 17.016], [5.97, 5.1, 21.302], [4.22, 0.966, 21.009], [9.468, 5.101, 21.3], [5.97, 8.976, 22.777], [2.47, 8.978, 22.767], [6.316, 4.4, 16.85], [2.467, 1.288, 22.822], [4.533, 5.755, 14.764], [4.17, 3.9, 18.647], [2.501, -0.288, 19.134], [9.469, 1.288, 22.826], [0.834, 0.113, 17.263], [2.946, 5.462, 15.383], [7.644, 7.114, 17.336], [9.327, 0.54, 15.251], [0.248, 0.188, 14.735], [0.437, 2.626, 16.806], [7.315, 5.856, 14.816], [7.95, -0.634, 15.272], [8.812, 4.535, 16.89], [2.694, 1.777, 14.251], [9.822, 6.57, 15.124], [2.389, 7.639, 18.49], [8.389, 6.97, 14.695], [0.548, 3.097, 15.126], [2.121, 6.949, 14.97], [0.609, 7.797, 15.17], [9.545, 3.462, 14.394], [2.033, 4.03, 14.792], [2.302, 6.082, 18.111], [0.011, 1.381, 12.18], [2.616, 5.394, 12.194]]}, "run_times": ["melt and quench of 2 cells with the learned potential PET-MAD, 64 runs (164 atoms): 3,076 to 6,267 s each on 4 vCPUs (AMD EPYC).", "r²SCAN relaxation, 128 runs (164 atoms): 103 to 547 s each on 16 vCPUs (AMD EPYC, Intel Xeon).", "HSE06 single point, 4 runs (164 atoms): 415 to 1,285 s each on 16 vCPUs (AMD EPYC, Intel Xeon)."]}